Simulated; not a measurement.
{"formula": "CsPbTa6Cl18", "space_group": "P-31c", "property": "relaxed structure and formation energy", "method": {"name": "r²SCAN", "program": "our DFT code", "known_error": "On oxides and halides in our tests, it missed measured formation enthalpies by 0.07 eV per atom and volumes by 1% on average. Its competing phases and elements may have used any of our builds. Put on one zero, their energies agreed within 0.13 meV per atom in nine of ten, but about one magnetic run in fifty ended in another state."}, "notes": ["A learned potential took the relaxation's first steps, and DFT finished it. No distortion of lower symmetry was looked for, except any that an order of spins or orbitals brings, so the crystal may be unstable against one.", "The values with spin–orbit coupling rest on a further run, with no atom moved and the spins started along c. All the others leave it out. In our tests on six compounds, our DFT code and VASP differed by 0.01 eV per atom on average in the coupling's effect on the formation energy.", "In our tests the cohesive energies of 22 transition metals missed by 0.4 eV per atom on average, and a compound carries its elements' errors in proportion.", "Without spin–orbit coupling, which lowers free atoms of Tl, Pb, Bi and Po, the cohesive energy is too high.", "A label such as Cl1 counts that element's sites, in the structure's order.", "The formation energy is relative to bcc Cs, fcc Pb, bcc Ta and Cl₂ molecules.", "Our list of phases has no other structure of this formula, so none was compared.", "Its gap is called direct or indirect in the zone of the magnetic cell, which is twice as large as the crystal's primitive cell and folds its bands.", "Without spin–orbit coupling, the gap in r²SCAN of a compound of Pb, Bi or Po can be far wider than the real one, as it is in PbTe and Bi₂Te₃.", "r²SCAN can choose the wrong magnetic order, or give one to a crystal that really has none."], "caution": "Some of these results are doubtful; see the notes after them.", "structure": {"cell": {"a": 9.378, "c": 17.429}, "sites": [["Cs", "2c", "1/3", "2/3", 0.25], ["Pb", "2d", "2/3", "1/3", 0.25], ["Ta", "12i", 0.0281, 0.1923, 0.5684], ["Cl", "12i", 0.0322, 0.2252, 0.3398], ["Cl", "12i", 0.0576, 0.4305, 0.6554], ["Cl", "12i", 0.1591, 0.4172, 0]], "relaxed_in": "r²SCAN", "before_relaxation": {"source": "a measured one from the Crystallography Open Database", "space_group": "P-31c", "cell": {"a": 9.267, "c": 17.249}, "sites": [["Cs", "2c", "1/3", "2/3", 0.25], ["Pb", "2d", "2/3", "1/3", 0.25], ["Ta", "12i", 0.027, 0.1943, 0.5691], ["Cl", "12i", 0.0303, 0.2266, 0.3385], ["Cl", "12i", 0.0543, 0.4327, 0.6559], ["Cl", "12i", 0.1643, 0.4223, 0.0002]]}}, "values": {"formation_energy_eV_per_atom": -1.609, "energy_above_hull_meV_per_atom": 0, "cohesive_energy_eV_per_atom": 4.48, "band_gap_eV": 0.26, "gap_is_direct": false, "least_direct_gap_eV": 0.27, "density_g_per_cm3": 5.16, "volume_Å3_per_atom": 25.53, "magnetic_order": "antiferromagnetic", "kind_of_order_is_decided_in_this_method": true, "net_moment_μB_per_formula_unit": 0.0, "formation_energy_with_spin_orbit_eV_per_atom": -1.593, "band_gap_with_spin_orbit_eV": 0.25, "dimensions_of_bonding": 3, "is_polar": false, "nearest_neighbours_Å": {"Ta–Cl": 2.44, "Pb–Cl": 2.93, "Cs–Cl": 3.69}, "neighbours": {"Cs": "12 Cl (6 at 3.69 and 6 at 3.98 Å)", "Pb": "6 Cl at 2.93 Å [PbCl₆ octahedron, angles 80 to 98°]", "Ta": "5 Cl (3 at 2.44, 1 at 2.45 and 1 at 2.60 Å) and 4 Ta at 2.92 Å", "Cl1": "2 Ta at 2.44 and 2.45 Å (73° apart) and 1 Cs at 3.98 Å", "Cl2": "1 Ta at 2.60 Å, 1 Pb at 2.93 Å (Ta–Cl–Pb 131°) and 1 Cs at 3.69 Å", "Cl3": "2 Ta at 2.44 Å (73° apart)"}, "lowest_mixture_of_other_formulas": [{"formula": "Ta2Cl5", "space_group": "Ia-3d", "share_of_atoms": 0.449, "formation_energy_eV_per_atom": -1.546, "structure_is_from": "the Materials Project"}, {"formula": "Cs2PbTa6Cl18", "space_group": "R-3", "share_of_atoms": 0.433, "formation_energy_eV_per_atom": -1.662, "structure_is_from": "the Materials Project"}, {"formula": "PbCl2", "space_group": "Pnma", "share_of_atoms": 0.067, "formation_energy_eV_per_atom": -1.399, "structure_is_from": "the Materials Project"}, {"formula": "CsTaCl6", "space_group": "C2/c", "share_of_atoms": 0.051, "formation_energy_eV_per_atom": -1.859, "structure_is_from": "the Materials Project"}], "energy_above_that_mixture_meV_per_atom": -7}, "measured": ["Measured at an unlisted temperature: a = 9.267 Å and c = 17.249 Å (Cordier et al., Journal of Solid State Chemistry 147, 350, 1999; COD 1520988). The relaxed volume is 3.5% larger. In the measured cell, the relaxed fractional coordinates put every atom within 0.05 Å of its measured place.", "Measured: volume 24.67 Å³/atom (diffraction)."], "notes_on_the_results": {"notes": ["The hull is built from a list of measured and predicted phases of these elements, in the same method. Most of those were relaxed by a learned potential and then loosely by DFT, which in a few left the potential's cell as it was. Unlike the crystal, the competing phases and elements weren't searched for opposed orders of spins that no one atom holds, which could lower some of them.", "Through its 6 Cl, Pb shares corners with 6 Ta. Through its 5 Cl, Ta shares corners with 1 Pb and 4 Ta (Ta–Cl–Ta 73°). That count leaves out Cs.", "The relaxed crystal is itself among the listed phases, one from the Materials Project, and the Materials Project or the COD lists a sample in its space group.", "Each spin is spread over several atoms or lies between them. The spin density's absolute value adds up to 1.05 μB per formula unit, and the moments within atomic spheres, without their signs, to 0.52. The state that counts as parallel spins has a net moment of 0.98 μB per formula unit.", "Spin–orbit coupling changes the gap by at most a third, and on average narrows the direct gaps by under a third of the least one, so the bands are taken not to be inverted by it. Its band edges weren't searched for again with spin–orbit coupling, so its gap with that may be too wide."]}, "run_times": {"relaxation_and_ground_state": ["The learned potential PET-MAD, first guess at the structure, which DFT may not use (52 atoms): 16 s on 4 vCPUs (Intel Xeon).", "Our DFT code, r²SCAN single point, 12 runs: from 11 s (52 atoms, 18 k-points, light settings) to 99 s (104 atoms, 16 k-points, spin-polarised, light settings) on 16 vCPUs (AMD EPYC), summing to 6.9 min.", "Our DFT code, r²SCAN relaxation, 2 runs (52 atoms, 48 k-points, spin-polarised): 53 s (5 steps) and 53 s (4 steps) on 16 vCPUs (AMD EPYC).", "Our DFT code, r²SCAN single point, 3 runs (spin-polarised): from 2.3 min (52 atoms, 18 k-points, light settings) to 8.4 min (52 atoms, 75 k-points) on 4 vCPUs (Intel Xeon), summing to 17 min.", "Our DFT code, r²SCAN single point, 9 runs (spin-polarised): from 56 s (52 atoms, 75 k-points) to 29 min (104 atoms, 54 k-points) on 16 vCPUs, summing to 76 min.", "Our DFT code, r²SCAN single point with band energies, 4 runs (104 atoms, spin-polarised): from 2.8 min (6 k-points, bands at 15 k-points) to 32 min (54 k-points, bands at 64 k-points) on 16 vCPUs (Intel Xeon), summing to 59 min.", "Our DFT code, r²SCAN+SOC single point with band energies (104 atoms, 6 k-points, bands at 15 k-points): 3.2 h on 32 vCPUs (Intel Xeon).", "Together these used 143 vCPU-hours."]}}